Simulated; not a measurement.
{"formula": "IrF3", "space_group": "R-3c", "property": "point defect", "of": {"defect": "O on F's site"}, "method": {"name": "r²SCAN supercell at one k-point, searched from several starting structures in PBEsol, corrected for its size, and set against HSE06's band edges", "program": "VASP 6.6.1, with our DFT code for the band edges and the permittivity, our DFT code for the search for higher spins, and pydefect 0.10.1 for the correction", "known_error": "Twenty-four acceptors' levels were 0.26 eV from measured ones on average, and mostly too deep; formation energies were 0.5 eV off for Schottky and Frenkel pairs, nearly all in halides, and a like calculation of neutral oxygen vacancies was 0.8 eV off."}, "notes": ["Charges from +1 to −1 were calculated, in a supercell of 64 atoms whose images lie 9.9 Å apart. There, at one mean-value k-point, away from Γ, VASP relaxed eight defect structures with PBEsol, and then, with r²SCAN, the best at each charge that the defect held. A relaxation stops, often at its first step in the second functional, once it is predicted to gain under 4 meV more in the first or 8 meV in the second, and that gain is counted. One that runs out of steps may have up to 50 meV left. The size correction (after Kumagai and Oba) uses a static permittivity of 5.6 to 6.2 by axis.", "Only the nearest neighbours are listed, so longer bonds may be left out. In such a compound of Ir, HSE06's gap may be too wide as well as too narrow, and the levels' depths err with it. The edges' error also passes into the formation energies of charged states, and of those with a shallow or localised carrier.", "The remaining notes are on the crystal's structure and ground state.", "In our tests on compounds of Rh, Ir, Pd, Pt or Au with oxygen or a halogen, the gap in r²SCAN was typically 30 to 50% narrower than HSE06's, which may itself be too wide."], "caution": "Some of these results are doubtful; see the notes after them.", "values": {"host_band_gap_eV": 3.23, "stable_charges": null, "transition_levels": [{"charges": "+1/0", "above_valence_band_eV": null, "below_conduction_band_eV": null}, {"charges": "0/-1", "above_valence_band_eV": 2.37, "below_conduction_band_eV": 0.86}], "formation_energy_with_fermi_level_at_valence_band_top_eV": {"+1": null, "0": 0.18, "-1": 2.55}, "formation_energy_with_fermi_level_in_mid_gap_eV": 0.18, "growth_for_these_energies": {"favours_the_defect": "most", "chemical_potentials_from_elements_at_0_K_eV": {"O": -1.1, "F": -1.81}, "in_equilibrium_with": ["O₂ gas at 1000 K and 1 bar", "solid Ir₂O₂F₃ (structure by analogy)"]}, "unpaired_electrons": {"+1": null, "0": 1, "-1": 0}, "capture_of_a_carrier": {"charge_before": -1, "captures": "hole", "zero_phonon_line_eV": 2.37, "relaxation_energy_eV": 0.15, "mean_phonon_energy_meV": null, "huang_rhys_factor": null, "classical_barrier_to_nonradiative_capture_eV": null, "emission_peak_if_radiative_eV": 2.22, "emission_width_at_300_K_eV": 0.21}}, "structure": {"cell": {"a": 4.94, "c": 13.723}, "sites": [["Ir", "6b", 0, 0, 0], ["F", "18e", 0.3301, 0, 0.25]], "relaxed_in": "r²SCAN", "starting_structure": "a measured one from the Crystallography Open Database"}, "ground_state": {"method": "r²SCAN", "program": "our DFT code", "energy_above_hull_meV_per_atom": 0, "magnetic_order": "none"}, "notes_on_the_results": {"notes": ["Aligned by the mean electrostatic potential, HSE06's valence-band top lies 1.04 eV below r²SCAN's, and its conduction-band bottom 0.59 eV above r²SCAN's, whose gap is 1.59 eV with the supercell's settings. These values leave out spin–orbit coupling, which narrows the ground state's gap by 0.08 eV. Unless it is said below, a deep level stays put while those edges move, so its depth changes by that edge's shift.", "At a charge of −1, it has 2 Ir at 1.93 Å, where F had 2 Ir at 2.01 Å. At a charge of 0, with one unpaired electron and 94% of the atoms' spin on one O and two Ir, it has 2 Ir at 1.90 Å, where F had 2 Ir at 2.01 Å. At a charge of +1, it has 2 Ir at 1.89 Å, where F had 2 Ir at 2.01 Å.", "Where a closed shell's last filled and first empty orbitals lay close in energy and were at least partly localised, our DFT code relaxed it in r²SCAN both without spin and as a triplet. For the charge of +1, where they lay 0.06 eV apart, the triplet puts a hole into the valence band, and so isn't counted as a state of the defect; its total energy is 0.04 eV lower than the closed shell's. With the true, wider gap the defect might hold such a triplet, so the spin at +1 is unsure in r²SCAN. For the charge of −1, where they lay 0.34 eV apart, the triplet lies 0.28 eV higher than the closed shell. No state with opposed spins and no net moment was sought.", "At a charge of −1 the defect can capture a hole from the valence-band top, which frees 2.37 eV. The atoms then move, by 0.7 amu^½ Å in mass-weighted distance, and give 0.15 eV to phonons, so the emission peaks at 2.22 eV. Of that relaxation, 0.07 eV is the correction for the cell's size, mostly for the ions' polarisation beyond it. The motion and its forces are only those within the cell. They relax too little within the cell for the phonons' energy to be told from noise, but by a classical estimate the band is 0.21 eV wide at half its height at 300 K. As it came, that energy is 57 meV, for a Huang–Rhys factor of 2.6, which is only for information. The two states' parabolas cross 8.3 eV up, which is the classical barrier to capture without light. Any error in HSE06's gap passes into these energies. With so little relaxation the barrier can't be told from noise either. In our tests in GaN, this method's emission peaks were 0.15 to 0.9 eV too low.", "This method gives each carrier all of its band edge's move from r²SCAN to HSE06, or none of it, though a carrier may really take a part. Carriers that several atoms near the defect share are given none, which may leave the calculated state too low at a charge of +1. So the energy at a charge of +1 turns on that, and isn't settled. That leaves the list of stable charges and the level (+1/0) unsettled.", "These numbers aren't settled, and are only for information. Counted from the valence-band top, the runs put the level (+1/0) at 0.54 eV.", "F₂ and O₂ are taken as no richer than at 1000 K and 1 bar, and all else is at 0 K. With the Fermi level less than 0.68 eV below the conduction-band bottom its energy is below zero, so it would form until it had pushed the Fermi level back.", "With two or more holes, this defect may have a lower structure than the search found, since the atoms around it can then bond or move in more ways than were tried. So the values that this is likeliest to change aren't given, and the others are for the structures that were found."]}, "run_times": {"this_property": ["Our DFT code, r²SCAN single point (8 atoms, 100 k-points): 5 s on 4 vCPUs (AMD EPYC).", "Our DFT code, HSE06 single point with band energies (8 atoms, 100 k-points, bands at 1 k-point): 19 s on 16 vCPUs (AMD EPYC).", "Our DFT code, r²SCAN single point with band energies (8 atoms, 6×6×6 k-mesh, bands at 4 k-points): 7 s on 4 vCPUs (AMD EPYC).", "Our DFT code, r²SCAN DFPT Γ-point phonons, permittivity and Born charges with their ground state (8 atoms, 196 k-points, further k-points of its own for the field's response): 24 s on 16 vCPUs (Intel Xeon).", "pydefect, finite-size charge corrections, 18 runs: 2 to 4 s each on 4 vCPUs, summing to 53 s.", "Our DFT code, r²SCAN relaxation of a supercell's atoms, to compare its spins, 4 runs (64 atoms, 1 k-point): from 82 s (4 steps) to 12 min (spin-polarised, 10 steps) on 4 vCPUs (Intel Xeon), summing to 21 min.", "Its runs, timed or not, include those on the perfect crystal, and any on an element, but not those behind its hull of competing phases."]}}